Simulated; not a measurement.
{"formula": "Y3BiO3", "space_group": "C2/m", "property": "point defect", "of": {"defect": "O vacancy", "site": ["O", "4i", 0.3374, 0, 0.9857]}, "method": {"name": "HSE06 supercell at one k-point, with the atoms held where r²SCAN left them after a search in PBEsol, and corrected for its size", "program": "VASP 6.6.1, with our DFT code for the band gap and the permittivities, and pydefect 0.10.1 for the correction", "known_error": "Seven anion vacancies' levels were 0.5 eV from measured ones on average."}, "caution": "Some of these results are doubtful; see the notes after them.", "values": {"host_band_gap_eV": 0.71, "stable_charges": [0, -1, -2], "further_charges_may_be_stable": true, "transition_levels": [{"charges": "0/-1", "above_valence_band_eV": 0.41, "below_conduction_band_eV": 0.3}, {"charges": "-1/-2", "above_valence_band_eV": 0.47, "below_conduction_band_eV": 0.24}]}, "structure": {"cell": {"a": 13.114, "b": 3.897, "c": 11.737, "beta": 118.43}, "sites": [["Y", "4i", 0.1221, 0, 0.4403], ["Y", "4i", 0.1291, 0, 0.9038], ["Y", "4i", 0.3459, 0, 0.795], ["Bi", "4i", 0.3815, 0, 0.3197], ["O", "4i", 0.0623, 0, 0.1911], ["O", "4i", 0.3108, 0, 0.5922], ["O", "4i", 0.3374, 0, 0.9857]], "relaxed_in": "r²SCAN", "starting_structure": "a guess, made by putting other elements into another crystal's structure, and relaxing or resizing it with learned potentials"}, "ground_state": {"method": "r²SCAN", "program": "our DFT code", "energy_above_hull_meV_per_atom": 36, "magnetic_order": "none"}, "notes_on_the_results": {"notes": ["Charges from +2 to −4 were calculated, in a supercell of 70 atoms whose images lie 11.7 Å apart. There, at one mean-value k-point, away from Γ, VASP relaxed 18 defect structures with PBEsol, and then, with r²SCAN, the best at each charge that the defect held. A relaxation stops, often at its first step in the second functional, once it is predicted to gain under 4 meV more in the first or 8 meV in the second, and that gain is counted. One that runs out of steps may have up to 50 meV left. The size correction (after Kumagai and Oba) uses a static permittivity of 21 to 29 by axis. Of three sites it is on the one that is lowest at a charge of +2, by 0.05 and 0.17 eV in PBEsol. Its other charges were started only there, and on another site its levels may differ.", "VASP then ran HSE06 on five of the defect's structures and on the perfect cell, with the atoms held. Those are the states that were stable in r²SCAN or might become so, and the hybrid hasn't tested any other charge. The valence-band top is the perfect cell's highest level, moved by r²SCAN's step from its k-point to the true top, and the gap of 0.7 eV is HSE06's by our DFT code. These values leave out spin–orbit coupling, which hardly changes the ground state's gap.", "The study in r²SCAN has these doubts. A charge more negative than −2 would be unusual for this defect, and isn't counted. Whether a charge more negative than −2 is stable isn't known, since that turns on an energy that this method can't give. The hybrid ran only on its structures, so a level beside a charge of −3 isn't settled here either.", "As the Fermi level rises through the gap, the defect's charge seems to go from 0 to −1, then −2, then −3. (0/−1) lies 0.41 eV above the valence-band top and 0.30 eV below the conduction-band bottom. (−1/−2) lies 0.47 eV above the valence-band top and 0.24 eV below the conduction-band bottom. (−2/−3) isn't settled, and came out 0.63 eV above the valence-band top and 0.09 eV below the conduction-band bottom. No positive state was found to be stable in the gap.", "Counting from the valence-band top, the study from r²SCAN's energies, in the same gap, has (0/−1) at 0.29 eV; (−1/−2) at 0.44 eV; (−2/−3) at 0.52 eV. Not all of that study's levels are settled.", "At a charge of 0, its 4 nearest Y (at first 2.26 to 2.43 Å away) move about 0.1 Å outwards. At a charge of −1, with one unpaired electron and 83% of the atoms' spin on five Y, its 4 nearest Y (at first 2.26 to 2.43 Å away) move by under 0.05 Å on average. At a charge of −2, its 4 nearest Y (at first 2.26 to 2.43 Å away) move about 0.05 Å outwards. At a charge of −3, with one unpaired electron and 75% of the atoms' spin on five Y, its 4 nearest Y (at first 2.26 to 2.43 Å away) move by under 0.05 Å on average.", "That near the conduction-band bottom, and at so high a charge, (−1/−2) and (−2/−3) may not lie in the gap at all, given the error of the correction for the cell's size. At a charge of −3 the defect has more electrons than its kind usually holds. The extra electrons may be trapped on the host's atoms beside it, and no run shows whether they would be lower if trapped far away. Not every starting structure settled in the search for a distortion that traps a hole at a charge of −2, so a lower state at a charge of −1 may have been missed.", "The charge −1 is stable by only 0.03 eV, which is within this method's error, so it may not be stable at all.", "The remaining notes are on the crystal's structure and ground state.", "In r²SCAN, a gap as narrow as this crystal's is often half the real one, or less."]}, "run_times": {"this_property": ["Our DFT code, r²SCAN single point (14 atoms, 36 k-points): 9 s on 4 vCPUs (AMD EPYC).", "Our DFT code, HSE06 single point with band energies, 2 runs (14 atoms, 81 k-points): 3.1 min (bands at 3 k-points) and 4.1 min (bands at 1 k-point) on 16 vCPUs (AMD EPYC).", "Our DFT code, r²SCAN single point with band energies (14 atoms, 100 k-points, bands at 4 k-points): 19 s on 4 vCPUs (AMD EPYC).", "Our DFT code, r²SCAN DFPT Γ-point phonons, permittivity and Born charges with their ground state (14 atoms, 108 k-points, 192-point k-mesh for the density and further k-points of its own for the field's response): 4.4 min on 16 vCPUs (AMD EPYC).", "pydefect, finite-size charge corrections, 24 runs: 2 to 3 s each on 4 vCPUs, summing to 50 s.", "Its runs, timed or not, include those on the perfect crystal, and the semilocal search for the defect's structures."]}}